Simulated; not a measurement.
{"formula": "GdYAg2Se4", "space_group": "Cmm2", "property": "refractive index and optical absorption", "method": {"name": "r²SCAN by independent particles, moved to HSE06's gap, without excitons, local fields, phonons or spin–orbit coupling", "program": "dft", "known_error": "We have no test on magnets, and in our tests on 54 other crystals with direct gaps over 1.2 eV, it missed the refractive index measured below the gap by 3% on average."}, "notes": ["In a magnet one shift for all transitions is crude, and those within an ion's own shell, which colour many such crystals, are missing. r²SCAN misplaces the f levels of Gd, so the transitions from or to them are unreliable.", "The onsets share the error of HSE06's gap. In our tests on 80 compounds of Cu or Ag, HSE06 missed the measured gap by 0.35 eV on average, and was usually too narrow.", "The remaining notes are on the crystal's structure and ground state.", "The gap in r²SCAN is typically 20 to 30% too narrow, by our tests.", "r²SCAN can choose the wrong magnetic order, or give one to a crystal that really has none."], "caution": "Some of these results are doubtful; see the notes after them.", "structure": {"cell": {"a": 9.615, "b": 9.62, "c": 4.306}, "sites": [["Ag", "4c", 0.25, 0.25, 0], ["Gd", "2a", 0, 0, 0.2169], ["Y", "2b", 0, 0.5, 0.7796], ["Se", "4d", 0.2031, 0, 0.7244], ["Se", "4e", 0, 0.2999, 0.2716]], "relaxed_in": "r²SCAN", "starting_structure": "a calculated one from the Open Quantum Materials Database"}, "values": {"refractive_index_at_long_wavelengths": 2.74, "electronic_permittivity": 7.5, "refractive_index_at_589_nm": 3.07, "refractive_index_at_589_nm_by_polarisation": {"along a": 3.1, "along b": 3.09, "along c": 3.03}, "birefringence_at_long_wavelengths": 0.088, "birefringence_at_589_nm": 0.068, "abbe_number": null, "onset_of_direct_absorption_at_1_per_μm_eV": 2.34, "onset_above_band_gap_eV": 0.51, "onset_of_direct_absorption_at_10_per_μm_eV": 2.83, "direct_absorption_at_589_nm_per_μm": 0.0069, "efficiency_of_an_ideal_solar_cell_0.5_μm_thick_by_direct_absorption_percent": 11.6}, "ground_state": {"method": "r²SCAN", "program": "dft", "energy_above_hull_meV_per_atom": 0, "magnetic_order": "antiferromagnetic"}, "notes_on_the_results": {"notes": ["Every transition is moved up by 0.46 eV, which makes the least direct gap 1.83 eV, as in HSE06. That is also its band gap.", "The transition across r²SCAN's least direct gap is forbidden or nearly so: its Kane energy 2|p|²/m is under 0.01 eV. The first transition at that point whose mean Kane energy is 1 eV or more lies 0.51 eV higher.", "Direct absorption that is under 1 per μm, but can still matter in a thick piece, begins at the least direct gap of 1.83 eV.", "Some polarisation reaches 1 per μm at 2.31 eV, and at 2.41 eV all of them do, a spread of 0.10 eV. By axis, it is first reached at 2.40 eV along a, 2.41 eV along b and 2.31 eV along c.", "Up to 9 eV, the mean ε₂, smoothed by 0.1 eV, has peaks of 10 at 4.1 eV and 7.1 at 7.4 eV.", "Light of 589 nm lies above the direct gap, so the index there is the real part of a complex one, which we haven't tested and which can change fast with the wavelength. The mean index rises by 0.3732 from 656 to 486 nm, for an Abbe number of 5.6, which doesn't count, since the crystal absorbs at or near those wavelengths.", "Sunlight (AM1.5G) offers 18.8 mA/cm² above the band gap of 1.83 eV, of which a film 500 nm thick on a mirror, with no reflection at its front, absorbs 8.3. With only the radiative loss of a perfect absorber with that gap, a film's efficiency would be 11.6%."]}, "run_times": {"this_property": ["HSE06 single point with band energies (16 atoms, 3×3×3 k-mesh, bands at 5 k-points, spin-polarised): 3.0 min on 16 vCPUs (Intel Xeon).", "PBEsol+U single point (16 atoms, 9 k-points, spin-polarised): 20 s on 4 vCPUs (Intel Xeon).", "HSE06 single point (16 atoms, 3×3×3 k-mesh, spin-polarised): 2.2 min on 16 vCPUs (Intel Xeon).", "r²SCAN single point with independent-particle optics (16 atoms, 96 k-points, 24-point k-mesh for the optics, 238 bands, k·p interpolation between the k-points, spin-polarised): 2.6 min on 16 vCPUs (Intel Xeon).", "r²SCAN single point with independent-particle optics (16 atoms, 96 k-points, 1 k-point for the optics, 59 empty bands, spin-polarised): 3.1 min on 16 vCPUs (Intel Xeon).", "Together these used 2.9 vCPU-hours."]}}